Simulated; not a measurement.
{"formula": "SrAu9Zn3", "space_group": "C2/m", "property": "orbital make-up of the electronic states", "method": {"name": "r²SCAN, with Löwdin's projections of the states", "program": "our DFT code", "known_error": "In our tests on 61 crystals, our DFT code and VASP agreed within 0.05 eV on a centre and 1 point on a share nine times in ten, but another choice of orbitals often changes a share by 10 to 60% of itself, and typically moves a centre by 0.1 eV, or by 0.3 for an early metal's d and 0.7 for a metal's p."}, "notes": ["Our DFT code projects the states on free atoms' orbitals, made orthogonal by Löwdin's method, and our own script averages over energy, so counts and shares are approximate.", "A shell's centre is the mean energy of the middle 80% of its filled states, over all its element's atoms, and its marks are the means around their 10% and 90% points. Its count includes its share of the bonds, so a formally empty shell has one too.", "In our tests against measurement (in arXiv:1505.05245 and arXiv:2007.11150), r²SCAN put the d states of Zn and Cd 1.6 to 3.2 eV too high.", "Energies are from the Fermi level, and states are counted down to −12 eV, or −17 for Zn 3d. A shell may have gaps between its marks, so its centre is a mean and needn't be a level. Weight in a distant band can pull a mark far out, and the centre too.", "Densities of states are of both spins, and are converged to about 5%, except beside narrow peaks and in dips. Those at the Fermi level are averaged over about 0.1 eV, so beside a steep edge they take in its tail.", "The empty d shell of Sr is projected on for the shares, and not for the counts.", "The d shell of Sr is wide enough to take in part of the neighbours' states, so its weight at the Fermi level can be too high.", "These states are calculated without spin–orbit coupling, which would split Au 5d."], "caution": "Some of these results are doubtful; see the notes after them.", "values": {"filled_shells": {"Au 5d": {"electrons_per_atom": 9.8, "centre_eV": -4.58, "lower_mark_eV": -6.3, "upper_mark_eV": -2.9}, "Zn 3d": {"electrons_per_atom": 10.0, "centre_eV": -7.79, "lower_mark_eV": -8.2, "upper_mark_eV": -6.7}}, "states_at_the_fermi_level_per_eV_per_atom": 0.29, "mean_states_per_eV_per_atom_in_ranges_from_the_fermi_level": {"−1.5 to 0 eV": 0.27, "−0.3 to 0 eV": 0.27, "0 to 0.3 eV": 0.29, "0 to 1.5 eV": 0.29}, "shares_at_the_fermi_level_percent": {"Au 5d": 18, "Sr 4d": 10, "Zn 3d": 1, "the rest": 71}, "states_at_the_fermi_level_per_eV_per_atom_of_its_element": {"Sr 4d": 0.38, "Au 5d": 0.074, "Zn 3d": 0.007}}, "structure": {"cell": {"a": 5.379, "b": 13.373, "c": 6.93, "beta": 108.67}, "sites": [["Sr", "2a", 0, 0, 0], ["Au", "2c", 0, 0, 0.5], ["Au", "8j", 0.0801, 0.3896, 0.2173], ["Au", "8j", 0.1359, 0.1787, 0.3335], ["Zn", "2d", 0, 0.5, 0.5], ["Zn", "4e", 0.25, 0.25, 0]], "relaxed_in": "r²SCAN", "starting_structure": "a calculated one from the Alexandria database"}, "ground_state": {"method": "r²SCAN", "program": "our DFT code", "energy_above_hull_meV_per_atom": 0, "magnetic_order": "none"}, "notes_on_the_results": {"notes": ["Within 1.5 eV of the Fermi level the density of states, per eV and atom and averaged over about 0.1 eV, is highest (0.31) at the upper end of that range. Within 1.5 eV of the Fermi level it is lowest (0.23) at −0.75 eV.", "The rest of the states lies in shells that aren't named, such as most elements' outer s, or in no orbital, as between the atoms. At the Fermi level it is so large that the named shells are a poor description. Most metals' empty p shells aren't projected on, so their neighbours' counts and shares take in part of that weight."]}, "run_times": {"this_property": ["Our DFT code, r²SCAN single point with density of states, 2 runs (13 atoms, 384 k-points, 1,960-point k-mesh for the density of states): 80 to 83 s each on 16 vCPUs (AMD EPYC).", "Of these, the runs added for the analysis of the shells (methods run: r²SCAN) used 21 vCPU-minutes.", "Of these, the runs added for the analysis of the Fermi level (methods run: r²SCAN) used 22 vCPU-minutes.", "A calculation may also rest on runs that weren't added for it."]}}